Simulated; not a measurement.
{"formula": "UIrGa5", "space_group": "P4/mmm", "property": "magnetic ground state among collinear orders", "method": {"name": "r²SCAN", "program": "dft", "known_error": "On compounds of Ce, Yb and the actinides in our tests, it told rightly whether a magnet has a net moment or is an antiferromagnet in 29 of 41, and gave moments to 30 of 43 that have no magnetic order."}, "notes": ["The moments are spins alone, and a site's is that within a sphere whose radius is about 0.4 of its atom's shortest bond.", "The values with spin–orbit coupling rest on a further run, with no atom moved and the spins started along c. All the others leave it out.", "A partly filled 5f shell has several states in r²SCAN, and a calculation can end in one that is up to 0.1 eV per atom above the lowest, with another gap and another ranking of the magnetic orders. In our tests, r²SCAN's volumes for metals with moments on uranium ran from 4% too small to 7% too large.", "The moments on uranium are the spins alone, without the orbital moment, which opposes the spin and is usually as large or larger. The real moments on uranium, and their order, may be quite different, and in many such metals they vanish.", "The fillings of the 5f orbitals in these states weren't compared, so some of the difference between them may not be a coupling of the spins.", "DFT can miss strong correlation in the 5f bands of uranium, so the real states at the Fermi level may be quite different.", "r²SCAN can give a metal moments that are too large, or that the real one lacks, and can choose the wrong order."], "caution": "Some of these results are doubtful; see the notes after them.", "values": {"magnetic_order": "antiferromagnetic", "kind_of_order_is_decided_in_this_method": true, "net_moment_μB_per_formula_unit": 0.0, "site_moments_μB": {"U": [2.21, -2.21]}, "with_spin_orbit": {"sizes_of_spin_moments_μB": {"U": 1.99}}, "without_it_on_the_same_k_points": {"sizes_of_spin_moments_μB": {"U": 2.21}}, "list_of_orders": [{"order": "the ground state's order (spins opposed in all of the U–U pairs at 4.31 Å and all at 6.86 Å)", "energy_meV_per_magnetic_atom": -114}, {"order": "spins opposed in all of the U–U pairs at 4.31 Å and half at 6.86 Å", "energy_meV_per_magnetic_atom": -103}, {"order": "spins opposed in all of the U–U pairs at 4.31 Å and none at 6.86 Å", "energy_meV_per_magnetic_atom": -89}, {"order": "spins opposed in none of the U–U pairs at 4.31 Å and all at 6.86 Å", "energy_meV_per_magnetic_atom": -11.2}, {"order": "parallel spins", "energy_meV_per_magnetic_atom": 0}]}, "structure": {"cell": {"a": 4.323, "c": 6.767}, "sites": [["U", "1a", 0, 0, 0], ["Ir", "1b", 0, 0, 0.5], ["Ga", "1c", 0.5, 0.5, 0], ["Ga", "4i", 0, 0.5, 0.3015]], "relaxed_in": "r²SCAN", "starting_structure": "a measured one from the Crystallography Open Database"}, "measured": ["Measurements find no magnetic order (quoted by Kaneko et al., Physica B Condensed Matter, 2003)."], "ground_state": {"method": "r²SCAN", "program": "dft", "energy_above_hull_meV_per_atom": 0}, "notes_on_the_results": {"notes": ["By their coarse meshes of k-points, the list's energies can be several meV off.", "Spins are opposed in all of the U–U pairs at 4.32 Å and in none at 6.11 Å. The spins form alternating (111) layers, 2.8 Å apart.", "This is the lowest state found from eight collinear starts. The list's distances and energies, per U, are from rougher runs with fewer k-points, on the structure relaxed from parallel spins. With the two compared states relaxed and with the full k-points, this state lies 117 meV per U below parallel spins. The list leaves out further states, from −5.7 up."]}}